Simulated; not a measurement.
{"formula": "Gd3ScO6", "space_group": "Cmc2_1", "property": "lattice thermal conductivity", "of": {"temperature_K": 600}, "method": {"name": "the phonons' Boltzmann equation with three-phonon, four-phonon and isotope scattering but none by spins, and wave-like tunnelling between branches, on forces from r²SCAN", "program": "The DFT code, phono3py 4.13 and FourPhonon 1.3, with our own scripts for the force constants", "known_error": "In our test of r²SCAN near 300 K on 7 crystals with such strongly damped phonons, it was typically a factor of 1.4 from the measured value, and mostly too low. None of those was a metal or a magnet, or held hydrogen."}, "notes": ["The crystal is taken as perfectly ordered, and any mixing of its elements on one kind of site, as in a solid solution, would usually lower the conductivity, and greatly if their masses differ widely.", "The conductivity is a mean over directions, for the perfect lattice as it is at 0 K, whether or not that survives to this temperature.", "The force constants were fitted to the forces in 70 randomly displaced supercells, with Born charges found by perturbation theory with PBEsol, on the crystal as relaxed in that.", "The forces are those of the antiferromagnetic state that was calculated, at 0 K. Heat that the spins carry is left out, and so is their scattering of phonons. That scattering would lower the lattice's part, above all where the spins are disordered. In our test at 300 K, MnF₂, MnO and MnTe, and NiO and Fe₂O₃ with a U, came out at 0.7 to 1.4 times their measured conductivities, but Cr₂O₃ at 3.4 times.", "The strongest bonds set the cubic forces' share, which says little of a loosely held atom.", "The carriers' medians are weighted by the heat that each mode carries, and that of the free path needn't be the product of the other two. These medians follow whichever modes still carry the heat, so more scattering can raise them.", "Branches are counted from the lowest at each wavevector.", "The phonons' mesh has 450 wavevectors, and a listed mode's share of the heat is that of all its equivalent wavevectors together. The modes nearest Γ also stand for the longer waves that the mesh misses, so their shares, and those of the lowest frequencies, depend on the mesh.", "Tunnelling between branches is in the conductivity, and is left out of the shares of the heat and of the medians.", "An element's sites are numbered in the order in which the structure lists them.", "The heat capacity and the diffusivity too are the vibrations' alone.", "Wavevectors q are in the reciprocal axes of the conventional cell. After ≡ comes the shortest equivalent one.", "The remaining notes are on the crystal's structure and ground state.", "The gap in r²SCAN is typically 20 to 30% too narrow, by our tests.", "r²SCAN can choose the wrong magnetic order, or give one to a crystal that really has none."], "caution": "Some of these results are doubtful; see the notes after them.", "structure": {"cell": {"a": 9.063, "b": 11.091, "c": 5.597}, "sites": [["Gd", "4a", 0, 0.1033, 0], ["Gd", "8b", 0.1993, 0.3877, 0.0514], ["Sc", "4a", 0, 0.3392, 0.5671], ["O", "4a", 0, 0.2777, 0.2264], ["O", "4a", 0, 0.4827, 0.8234], ["O", "8b", 0.1548, 0.25, 0.7412], ["O", "8b", 0.1599, 0.0135, 0.2743]], "relaxed_in": "r²SCAN", "starting_structure": "a calculated one from the Open Quantum Materials Database"}, "values": {"conductivity_W_per_m_K": 2.2, "conductivity_by_axis_W_per_m_K": {"a": 2.0, "b": 1.9, "c": 2.7}, "isotopically_pure_conductivity_W_per_m_K": 2.2, "conductivity_in_100_nm_grains_W_per_m_K": 1.8, "conductivity_by_axis_within_one_100_nm_grain_W_per_m_K": {"a": 1.7, "b": 1.5, "c": 2.1}, "frequency_below_which_heat_is_carried_in_100_nm_grains_cm-1": {"50%": 54, "90%": 282}, "percent_of_heat_by_the_lowest_three_branches_in_100_nm_grains": 68, "lattice_thermal_diffusivity_mm2_per_s": 0.79, "isochoric_heat_capacity_MJ_per_m3_K": 2.79, "heat_carriers": {"median_free_path_nm": 23, "median_speed_km_per_s": 2.7, "median_lifetime_ps": 7.1, "percent_of_heat_capacity_that_carries_half_the_heat": 0.35}, "frequency_below_which_heat_is_carried_cm-1": {"50%": 49, "90%": 186}, "percent_of_heat_by_frequency_cm-1": {"0 to 50": 56, "50 to 100": 26, "100 to 150": 6, "150 to 200": 2, "200 to 250": 2, "250 to 300": 1, "300 to 350": 2, "350 to 400": 2, "over 400": 4}, "percent_of_heat_by_branch": {"1": 17, "2": 34, "3": 25, "4": 4, "5": 1, "6": 1, "7 to 60": 18}, "modes_that_carry_the_most_heat": [{"branch": 3, "at": "q = (0, 0, 1/9)", "equivalent_wavevectors": 2, "frequency_cm-1": 43, "speed_km_per_s": 6.3, "lifetime_ps": 20, "percent_of_heat": 5.8}, {"branch": 2, "at": "q = (0, 1/5, 1/9)", "equivalent_wavevectors": 4, "frequency_cm-1": 33, "speed_km_per_s": 3.6, "lifetime_ps": 32, "percent_of_heat": 5.0}, {"branch": 3, "at": "q = (0, 1/5, 0)", "equivalent_wavevectors": 2, "frequency_cm-1": 35, "speed_km_per_s": 5.8, "lifetime_ps": 19, "percent_of_heat": 4.0}, {"branch": 3, "at": "q = (1/5, 0, 0)", "equivalent_wavevectors": 2, "frequency_cm-1": 40, "speed_km_per_s": 5.4, "lifetime_ps": 15, "percent_of_heat": 3.7}, {"branch": 3, "at": "q = (1/5, 0, 1/9)", "equivalent_wavevectors": 4, "frequency_cm-1": 54, "speed_km_per_s": 5.2, "lifetime_ps": 7.8, "percent_of_heat": 2.8}, {"branch": 2, "at": "q = (1/5, 0, 1/9)", "equivalent_wavevectors": 4, "frequency_cm-1": 34, "speed_km_per_s": 3.2, "lifetime_ps": 20, "percent_of_heat": 2.8}, {"branch": 2, "at": "q = (1/5, 1/5, 0)", "equivalent_wavevectors": 4, "frequency_cm-1": 29, "speed_km_per_s": 3.0, "lifetime_ps": 24, "percent_of_heat": 2.8}, {"branch": 3, "at": "q = (0, 1/5, 1/9)", "equivalent_wavevectors": 4, "frequency_cm-1": 49, "speed_km_per_s": 5.4, "lifetime_ps": 7.2, "percent_of_heat": 2.5}], "heat_capacity_weighted_anharmonic_linewidth_percent_of_frequency": 5.4, "cubic_forces_at_classical_thermal_displacements_percent_of_harmonic": 21, "four_phonon_percent_of_heat_carrying_phonons_scattering": 13, "tunnelling_percent_of_conductivity": 27}, "ground_state": {"method": "r²SCAN", "program": "dft", "energy_above_hull_meV_per_atom": 58, "magnetic_order": "antiferromagnetic", "kind_of_order_is_decided_in_this_method": false}, "notes_on_the_results": {"notes": ["The conductivity would be 11% higher without four-phonon scattering, and unchanged in the relaxation-time approximation.", "Our own correction for the longest sound waves, which phono3py's mesh samples poorly, gives 13% of the conductivity.", "The grains' walls are taken to scatter every phonon. The conductivity in grains includes 0.60 W/(m K) of tunnelling, which was calculated again with the walls' scattering added to the modes' widths. The values by axis within one grain include tunnelling.", "Tunnelling isn't calculated again for the mean values without four-phonon scattering and with one isotope of each element, but is held at 0.60 W/(m K).", "By the fitted force constants, the lowest optical mode at Γ is 75 cm⁻¹, with 84% of its kinetic energy on Gd (75% on Gd2); and the lowest mode of the waves that double the cell, at the zone-boundary point q = (1, 0, 0) ≡ (0, 1, 0), is 52 cm⁻¹, with 81% of its kinetic energy on Gd (80% on Gd2) and 16% on O. A mode can be low because its atoms are heavy, so these shares needn't show which atom is held most loosely.", "At 600 K its phonons are strongly damped. Heat then also shifts their frequencies, which is left out, and can change the value by a third or more.", "A separate calculation of its harmonic spectrum, by frozen waves, found no imaginary mode at its own wavevectors.", "The remaining notes are on the crystal's structure and ground state.", "The crystal lies 58 meV per atom above another structure of this formula, one built by analogy with a form of Ho₃ScO₆, in space group R-3.", "The magnetic order is undecided, since the lowest states are too close to rank with confidence.", "The gap depends on the order: in r²SCAN and on the same k-points, another state, with a net moment of 7.0 μB per formula unit, has a gap that is 0.08 eV narrower."]}, "run_times": {"this_property": ["Drawing of randomly displaced supercells: 3 s on 4 vCPUs (Intel Xeon).", "r²SCAN single point, 15 runs (spin-polarised): from 34 s (60 atoms, 4 k-points) to 3.9 min (100 atoms, 4 k-points) on 4 vCPUs, summing to 23 min.", "r²SCAN single point, 54 runs (spin-polarised): from 14 s (60 atoms, 4 k-points) to 3.1 min (80 atoms, 2×2×2 k-mesh) on 16 vCPUs, summing to 43 min.", "r²SCAN single point, 5 runs (100 atoms, spin-polarised): from 4 s (4 k-points) to 5 s (6 k-points) on one H100 GPU, summing to 21 s.", "PBEsol single point (20 atoms, 36 k-points, spin-polarised): 18 s on 4 vCPUs (AMD EPYC 9R45).", "PBEsol single point (20 atoms, 180 k-points, spin-polarised): 25 s on 16 vCPUs (AMD EPYC).", "PBEsol relaxation (20 atoms, 36 k-points, spin-polarised, 6 steps): 40 s on 4 vCPUs (Intel Xeon 6975P-C).", "PBEsol single point with band energies, 2 runs (20 atoms, 180 k-points, spin-polarised): 37 s (bands at 25 k-points) and 57 s (bands at 91 k-points) on 16 vCPUs.", "PBEsol single point with band energies (20 atoms, 180 k-points, bands at 8 k-points, spin-polarised): 72 s on 4 vCPUs (AMD EPYC 9R45).", "PBEsol DFPT permittivity and Born charges with their ground state (20 atoms, 36 k-points, 96-point k-mesh for the field's response in a reduced basis, spin-polarised): 1.9 min on one H100 GPU.", "phono3py and FourPhonon, phonon Boltzmann transport with three-phonon scattering and randomly sampled four-phonon processes, after a fit of force constants to given forces (20 atoms, 450 three-phonon q-points): 6.0 min on 16 vCPUs (AMD EPYC).", "Together these used 15 vCPU-hours and 2.3 min of an H100."]}}